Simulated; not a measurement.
{"formula": "ZnAl2S4", "space_group": "Fd-3m", "property": "lattice thermal conductivity", "of": {"temperature_K": 300}, "method": {"name": "the phonons' Boltzmann equation with three-phonon, four-phonon and isotope scattering, and wave-like tunnelling between branches, on forces from r²SCAN", "program": "The DFT code, phono3py 4.13 and FourPhonon 1.3, with our own scripts for the force constants", "known_error": "In our test of r²SCAN near 300 K on 44 crystals that are bonded in three dimensions, it lay typically 13% above single crystals' measured values and 50% above polycrystals', and one in ten was off by a factor of 2."}, "notes": ["The crystal is taken as perfectly ordered, and any mixing of its elements on one kind of site, as in a solid solution, would usually lower the conductivity, and greatly if their masses differ widely.", "The conductivity is a mean over directions, for the perfect lattice as it is at 0 K, whether or not that survives to this temperature.", "The force constants were fitted to the forces in 44 randomly displaced supercells, with Born charges found by perturbation theory with r²SCAN.", "The strongest bonds set the cubic forces' share, which says little of a loosely held atom.", "The carriers' medians are weighted by the heat that each mode carries, and that of the free path needn't be the product of the other two. These medians follow whichever modes still carry the heat, so more scattering can raise them.", "Branches are counted from the lowest at each wavevector.", "The phonons' mesh has 729 wavevectors, and a listed mode's share of the heat is that of all its equivalent wavevectors together. The modes nearest Γ also stand for the longer waves that the mesh misses, so their shares, and those of the lowest frequencies, depend on the mesh.", "Tunnelling between branches is in the conductivity, and is left out of the shares of the heat and of the medians.", "The grains' walls are taken to scatter every phonon.", "Wavevectors q are in the reciprocal axes of the conventional cell.", "The remaining notes are on the crystal's structure and ground state.", "The gap in r²SCAN is typically 20 to 30% too narrow, by our tests."], "values": {"conductivity_W_per_m_K": 12, "isotopically_pure_conductivity_W_per_m_K": 12, "conductivity_in_100_nm_grains_W_per_m_K": 5.9, "frequency_below_which_heat_is_carried_in_100_nm_grains_cm-1": {"50%": 87, "90%": 236}, "percent_of_heat_by_the_lowest_three_branches_in_100_nm_grains": 66, "lattice_thermal_diffusivity_mm2_per_s": 5.9, "isochoric_heat_capacity_MJ_per_m3_K": 2.0, "heat_carriers": {"median_free_path_nm": 120, "median_speed_km_per_s": 3.8, "median_lifetime_ps": 27, "percent_of_heat_capacity_that_carries_half_the_heat": 0.52}, "frequency_below_which_heat_is_carried_cm-1": {"50%": 61, "90%": 177}, "percent_of_heat_by_frequency_cm-1": {"0 to 25": 9, "25 to 50": 34, "50 to 75": 20, "75 to 100": 16, "100 to 125": 5, "125 to 150": 2, "150 to 175": 3, "175 to 200": 3, "200 to 225": 2, "225 to 250": 2, "over 250": 4}, "percent_of_heat_by_branch": {"1": 25, "2": 33, "3": 25, "4": 1, "5": 1, "6": 0, "7 to 42": 15}, "modes_that_carry_the_most_heat": [{"branch": 3, "at": "q = (1/9, 1/9, 1/9)", "equivalent_wavevectors": 8, "frequency_cm-1": 49, "speed_km_per_s": 7.4, "lifetime_ps": 65, "percent_of_heat": 10.3}, {"branch": 2, "at": "q = (1/3, 1/9, 1/9)", "equivalent_wavevectors": 24, "frequency_cm-1": 51, "speed_km_per_s": 3.9, "lifetime_ps": 52, "percent_of_heat": 4.9}, {"branch": 2, "at": "q = (2/9, 2/9, 0)", "equivalent_wavevectors": 12, "frequency_cm-1": 48, "speed_km_per_s": 4.4, "lifetime_ps": 74, "percent_of_heat": 4.8}, {"branch": 1, "at": "q = (2/9, 0, 0)", "equivalent_wavevectors": 6, "frequency_cm-1": 34, "speed_km_per_s": 4.4, "lifetime_ps": 110, "percent_of_heat": 4.4}, {"branch": 2, "at": "q = (2/9, 0, 0)", "equivalent_wavevectors": 6, "frequency_cm-1": 34, "speed_km_per_s": 4.4, "lifetime_ps": 110, "percent_of_heat": 4.4}, {"branch": 1, "at": "q = (1/9, 1/9, 1/9)", "equivalent_wavevectors": 8, "frequency_cm-1": 23, "speed_km_per_s": 3.5, "lifetime_ps": 120, "percent_of_heat": 4.3}, {"branch": 2, "at": "q = (1/9, 1/9, 1/9)", "equivalent_wavevectors": 8, "frequency_cm-1": 23, "speed_km_per_s": 3.5, "lifetime_ps": 120, "percent_of_heat": 4.3}, {"branch": 3, "at": "q = (1/3, 1/9, 1/9)", "equivalent_wavevectors": 24, "frequency_cm-1": 84, "speed_km_per_s": 6.3, "lifetime_ps": 15, "percent_of_heat": 3.6}], "heat_capacity_weighted_anharmonic_linewidth_percent_of_frequency": 1.4, "cubic_forces_at_classical_thermal_displacements_percent_of_harmonic": 16, "four_phonon_percent_of_heat_carrying_phonons_scattering": 4, "tunnelling_percent_of_conductivity": 5}, "structure": {"origin_choice": 2, "cell": {"a": 10.017}, "sites": [["Zn", "8a", 0.125, 0.125, 0.125], ["Al", "16d", 0.5, 0.5, 0.5], ["S", "32e", 0.2593, 0.2593, 0.2593]], "relaxed_in": "r²SCAN", "starting_structure": "a measured one from the Crystallography Open Database"}, "ground_state": {"method": "r²SCAN", "program": "dft", "energy_above_hull_meV_per_atom": 0, "magnetic_order": "none"}, "notes_on_the_results": {"notes": ["The conductivity would be 4% higher without four-phonon scattering, and unchanged in the relaxation-time approximation.", "Our own correction for the longest sound waves, which phono3py's mesh samples poorly, gives 15% of the conductivity.", "Tunnelling isn't calculated again for the mean values without four-phonon scattering, with one isotope of each element and in grains, but is held at 0.56 W/(m K).", "By the fitted force constants, the lowest optical mode at Γ is 127 cm⁻¹, with 51% of its kinetic energy on Zn, 30% on S and 19% on Al; and the lowest mode of the waves that double the cell, at L, is 81 cm⁻¹, moving the atoms mostly across the wavevector, with 46% of its kinetic energy on S, 30% on Zn and 24% on Al.", "A separate calculation of its harmonic spectrum, by frozen waves, found no imaginary mode at its own wavevectors."]}, "run_times": {"this_property": ["Drawing of randomly displaced supercells: 1 s on 4 vCPUs (AMD EPYC).", "r²SCAN single point, 48 runs: from 8 s (42 atoms, 9 k-points) to 25 s (70 atoms, 12 k-points) on 16 vCPUs (AMD EPYC), summing to 10 min.", "r²SCAN DFPT permittivity and Born charges with their ground state (14 atoms, 4×4×4 k-mesh, further k-points of its own for the field's response): 13 s on 16 vCPUs (AMD EPYC).", "phono3py and FourPhonon, phonon Boltzmann transport with three-phonon scattering and randomly sampled four-phonon processes, after a fit of force constants to given forces (14 atoms, 729 three-phonon q-points): 92 s on 16 vCPUs (AMD EPYC).", "Together these used 3.2 vCPU-hours."]}}